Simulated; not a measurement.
{"formula": "K2AgPuCl8", "space_group": "P-1", "property": "relaxed structure and formation energy", "method": {"name": "r²SCAN+U (U = 1 eV on Pu)", "program": "dft", "known_error": "On 18 oxides and halides of Np and Pu in our tests, each left out of the fit of its elements' energies, it missed measured formation enthalpies by 0.04 eV per atom on average, but, partly against estimated enthalpies, it put some halides 0.05 to 0.27 too low."}, "notes": ["A learned potential took the relaxation's first steps, and DFT finished it. No distortion of lower symmetry was looked for, except any that an order of spins or orbitals brings, so the crystal may be unstable against one.", "The values with spin–orbit coupling rest on a further run, with no atom moved and the spins started along c. All the others leave it out.", "The hull is built from a list of measured and predicted phases of these elements, in the same method. Most of those were relaxed by a learned potential and then loosely by DFT, which in a few left the potential's cell as it was.", "The energies of the metals with a U, and of O₂, F₂ and Cl₂, each have a shift that is fitted to measured formation enthalpies.", "The density takes Pu's mass number as 244.", "A label such as Cl1 counts that element's sites, in the structure's order.", "The formation energy is relative to bcc K, fcc Ag, Pu's fitted energy and Cl₂'s fitted energy.", "Our list of phases has no other structure of this formula, so none was compared.", "The moments on plutonium are the spins alone, without the orbital moment, which opposes the spin and is usually as large or larger. The real moments on plutonium, and their order, may be quite different, or they may vanish.", "Plutonium has no stable isotope, so this crystal is radioactive.", "Its gap is called direct or indirect in the zone of the magnetic cell, which is twice as large as the crystal's primitive cell and folds its bands.", "The formation energy isn't corrected for spin–orbit coupling.", "r²SCAN+U can choose the wrong magnetic order, or give one to a crystal that really has none."], "caution": "Some of these results are doubtful; see the notes after them.", "values": {"formation_energy_eV_per_atom": -1.714, "energy_above_hull_meV_per_atom": 53, "band_gap_eV": 0.63, "gap_is_direct": false, "least_direct_gap_eV": 0.7, "density_g_per_cm3": 3.13, "volume_Å3_per_atom": 31.54, "magnetic_order": "antiferromagnetic", "kind_of_order_is_decided_in_this_method": true, "net_moment_μB_per_formula_unit": 0.0, "band_gap_with_spin_orbit_eV": 0.62, "dimensions_of_bonding": 3, "is_polar": false, "nearest_neighbours_Å": {"Ag–Cl": 2.39, "Pu–Cl": 2.57, "K–Cl": 3.05}, "neighbours": {"K": "7 Cl at 3.05 to 3.51 Å [1 more Cl at 4.02 Å]", "Ag": "4 Cl (2 at 2.39 and 2 at 2.54 Å) [AgCl₄ square]", "Pu": "6 Cl (2 at 2.57, 2 at 2.58 and 2 at 2.70 Å) [PuCl₆ octahedron, angles 85 to 95°]", "Cl1 and Cl4": "1 Pu at 2.57 to 2.58 Å and 2 K at 3.11 to 3.51 Å", "Cl2": "1 Ag at 2.54 Å, 1 Pu at 2.70 Å and 1 K at 3.29 Å", "Cl3": "1 Ag at 2.39 Å and 2 K at 3.05 and 3.12 Å"}, "lowest_mixture_of_other_formulas": [{"formula": "KAgCl3", "space_group": "Pnma", "share_of_atoms": 0.417, "formation_energy_eV_per_atom": -1.261, "structure_is_from": "Alexandria"}, {"formula": "K2PuCl6", "space_group": "P2_1/c", "share_of_atoms": 0.375, "formation_energy_eV_per_atom": -2.185, "structure_is_from": "Alexandria"}, {"formula": "PuCl4", "space_group": "I4_1/a", "share_of_atoms": 0.208, "formation_energy_eV_per_atom": -2.027, "structure_is_by_analogy": true}], "energy_above_that_mixture_meV_per_atom": 53}, "structure": {"cell": {"a": 6.213, "b": 6.793, "c": 9.053, "alpha": 85.48, "beta": 89.25, "gamma": 83.52}, "sites": [["K", "2i", 0.3908, 0.5143, 0.751], ["Ag", "1a", 0, 0, 0], ["Pu", "1b", 0, 0, 0.5], ["Cl", "2i", 0.1137, 0.3025, 0.3404], ["Cl", "2i", 0.1736, 0.0944, 0.7533], ["Cl", "2i", 0.2625, 0.7158, 0.034], ["Cl", "2i", 0.3588, 0.7836, 0.4564]], "relaxed_in": "r²SCAN+U (U = 1 eV on Pu)", "before_relaxation": {"source": "a calculated one from the Alexandria database", "space_group": "P2/m", "cell": {"a": 6.579, "b": 9.583, "c": 6.689, "beta": 97.25}, "sites": [["K", "2i", 0, 0.2369, 0], ["Ag", "1g", 0.5, 0, 0.5], ["Pu", "1h", 0.5, 0.5, 0.5], ["Cl", "2m", 0.2659, 0, 0.2005], ["Cl", "2n", 0.2718, 0.5, 0.1605], ["Cl", "4o", 0.2818, 0.3079, 0.6244]]}}, "notes_on_the_results": {"notes": ["The crystal's relaxation began in space group P2/m with 12 atoms in the primitive cell, and didn't keep that symmetry.", "Through its 4 Cl, Ag shares corners with 2 Pu. Through its 6 Cl, Pu shares corners with 2 Ag. That count leaves out K.", "Occupations of the f shells' natural orbitals, out of 1 for each spin, with U = 1 eV on Pu: Pu, majority 0.99 × 4, 0.23, 0.17, 0.07 and minority 0.14, 0.11, 0.08, 0.04 × 2, 0.03, 0.00. These 5f orbitals are found without spin–orbit coupling, which would mix them, so the real states are combinations of them.", "The electrons with a U may settle in several states, and this is the lowest that a search found in this cell. The orbitals with a U have less symmetry than the starting structure, and the atoms were free to follow. An order of f orbitals can distort a crystal far more here than it really does.", "Spin–orbit coupling changes the gap by at most a third, and on average narrows the direct gaps by under a third of the least one, so the bands are taken not to be inverted by it.", "The crystal has moments on Ag, which has no U, and in our tests on such compounds the gap in r²SCAN+U was typically a third of HSE06's."]}, "run_times": {"relaxation_and_ground_state": ["The learned potential PET-OMat, first guess at the structure, which DFT may not use (12 atoms): 10 s on 4 vCPUs (AMD EPYC).", "r²SCAN+U single point, 4 runs (12 atoms, 24 k-points, spin-polarised): 37 s to 6.2 min each on 4 vCPUs, summing to 10 min.", "r²SCAN+U single point, 26 runs (spin-polarised): from 19 s (24 atoms, 8 k-points, light settings) to 7.0 min (24 atoms, 32 k-points, light settings) on 16 vCPUs (Intel Xeon), summing to 55 min.", "r²SCAN+U search for the lowest filling of the orbitals, 3 runs (spin-polarised, light settings): from 79 s to 2.8 min (both of those: 12 atoms, 8 k-points) on 4 vCPUs (Intel Xeon), summing to 5.8 min.", "r²SCAN+U relaxation, 3 runs (12 atoms, spin-polarised): from 2.0 min (60 k-points, 4 steps) to 30 min (96 k-points, 39 steps) on 16 vCPUs (Intel Xeon), summing to 35 min.", "r²SCAN+U single point with band energies, 4 runs (24 atoms, spin-polarised): from 49 s (18 k-points, bands at 12 k-points) to 3.7 min (56 k-points, bands at 111 k-points) on 16 vCPUs (Intel Xeon), summing to 9.3 min.", "r²SCAN+U+SOC single point with band energies, 2 runs (24 atoms, 18 k-points): 15 min (bands at 12 k-points) and 2.4 h (with a search for the band edges over many further k-points) on 16 vCPUs (Intel Xeon).", "Together these used 70 vCPU-hours."]}}